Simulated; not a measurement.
{"formula": "Hf4GaC2As", "space_group": "P-6m2", "property": "orbital make-up of the electronic states", "method": {"name": "r²SCAN, with Löwdin's projections of the states", "program": "our DFT code", "known_error": "In our tests on 61 crystals, our DFT code and VASP agreed within 0.05 eV on a centre and 1 point on a share nine times in ten, but another choice of orbitals often changes a share by 10 to 60% of itself, and typically moves a centre by 0.1 eV, or by 0.3 for an early metal's d and 0.7 for a metal's p."}, "notes": ["Our DFT code projects the states on free atoms' orbitals, made orthogonal by Löwdin's method, and our own script averages over energy, so counts and shares are approximate.", "A shell's centre is the mean energy of the middle 80% of its filled states, over all its element's atoms, and its marks are the means around their 10% and 90% points. Its count includes its share of the bonds, so a formally empty shell has one too.", "Energies are from the Fermi level, and states are counted down to −17 eV. A shell may have gaps between its marks, so its centre is a mean and needn't be a level. Weight in a distant band can pull a mark far out, and the centre too.", "Densities of states are of both spins, and are converged to about 5%, except beside narrow peaks and in dips. Those at the Fermi level are averaged over about 0.1 eV, so beside a steep edge they take in its tail.", "The rest of the states lies in shells that aren't named, such as most elements' outer s, or in no orbital, as between the atoms. Most metals' empty p shells aren't projected on, so their neighbours' counts and shares take in part of that weight.", "These states are calculated without spin–orbit coupling, which would split Hf 5d."], "values": {"filled_shells": {"Hf 5d": {"electrons_per_atom": 2.9, "centre_eV": null, "lower_mark_eV": null, "upper_mark_eV": -0.5}, "Ga 4s": {"electrons_per_atom": 1.2, "centre_eV": -5.94, "lower_mark_eV": -8.0, "upper_mark_eV": -3.0}, "Ga 4p": {"electrons_per_atom": 2.2, "centre_eV": -2.1, "lower_mark_eV": -6.3, "upper_mark_eV": -0.7}, "C 2p": {"electrons_per_atom": 3.3, "centre_eV": -3.49, "lower_mark_eV": -5.2, "upper_mark_eV": -2.3}, "As 4s": {"electrons_per_atom": 1.5, "centre_eV": -11.25, "lower_mark_eV": -12.6, "upper_mark_eV": -8.1}, "As 4p": {"electrons_per_atom": 3.7, "centre_eV": -3.21, "lower_mark_eV": -5.6, "upper_mark_eV": -0.7}}, "states_at_the_fermi_level_per_eV_per_atom": 0.38, "mean_states_per_eV_per_atom_in_ranges_from_the_fermi_level": {"−1.5 to 0 eV": 0.5, "−0.3 to 0 eV": 0.38, "0 to 0.3 eV": 0.35, "0 to 1.5 eV": 0.27}, "shares_at_the_fermi_level_percent": {"Hf 5d": 75, "As 4p": 10, "Ga 4p": 6, "C 2p": 4, "Ga 4s": 1, "the rest": 3}, "states_at_the_fermi_level_per_eV_per_atom_of_its_element": {"Hf 5d": 0.57, "Ga 4s": 0.019, "Ga 4p": 0.18, "C 2p": 0.067, "As 4s": 0.009, "As 4p": 0.31}}, "structure": {"cell": {"a": 3.356, "c": 13.137}, "sites": [["Hf", "2g", 0, 0, 0.355], ["Hf", "2h", "1/3", "2/3", 0.1665], ["Ga", "1a", 0, 0, 0], ["C", "2i", "2/3", "1/3", 0.2604], ["As", "1d", "1/3", "2/3", 0.5]], "relaxed_in": "r²SCAN", "starting_structure": "a calculated one from the Open Quantum Materials Database"}, "ground_state": {"method": "r²SCAN", "program": "our DFT code", "energy_above_hull_meV_per_atom": 47, "magnetic_order": "none"}, "notes_on_the_results": {"notes": ["Part of Hf 5d lies far down, among the s bands, which pull its lower mark down to −8.9 eV, and can pull its centre too, which comes out at −3.12 eV, so neither is given as a value.", "Within 1.5 eV of the Fermi level the density of states, per eV and atom and averaged over about 0.1 eV, is highest (1.01) at −1.35 eV. It stays above half of that from −1.53 to −1.18 eV, which reaches beyond those 1.5 eV. Within 1.5 eV of the Fermi level it is lowest (0.18) at +0.65 eV."]}, "run_times": {"this_property": ["Our DFT code, r²SCAN single point with density of states (8 atoms, 432 k-points, 2,645-point k-mesh for the density of states): 78 s on 4 vCPUs (AMD EPYC)."]}}